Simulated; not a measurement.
{"formula": "Nb4Rh5Zn", "space_group": "P4/mmm", "property": "plasma frequency and Fermi velocity", "method": {"name": "r²SCAN", "program": "The DFT code and BoltzTraP2 26.3.1", "known_error": "In our tests on 28 metals, its plasma frequencies missed the measured ones by 13% in the median and were mostly too high, most of all in the magnets Fe and FeSn, at 1.7 and 2.6 times the measured."}, "notes": ["BoltzTraP2 interpolated the bands from 364 irreducible k-points. The sums over the Fermi surface are at 300 K, without spin–orbit coupling. The plasma frequency is Drude's, unscreened. All electrons are taken to have one mean free path λ, which isn't calculated. Correlations that make electrons heavier are left out."], "structure": {"cell": {"a": 2.871, "c": 18.423}, "sites": [["Nb", "2g", 0, 0, 0.1036], ["Nb", "2g", 0, 0, 0.3115], ["Rh", "1c", 0.5, 0.5, 0], ["Rh", "2h", 0.5, 0.5, 0.2073], ["Rh", "2h", 0.5, 0.5, 0.4112], ["Zn", "1b", 0, 0, 0.5]], "relaxed_in": "r²SCAN", "starting_structure": "a calculated one from the Alexandria database"}, "values": {"plasma_frequency_eV": 6.24, "rms_fermi_velocity_1e5_m_per_s": 5.44, "resistivity_times_mean_free_path_1e-16_ohm_m2": 7.26, "lowest_plasma_frequency_eV": 5.43, "highest_plasma_frequency_eV": 6.6, "resistivity_times_mean_free_path_along_best_axis_1e-16_ohm_m2": 6.39, "resistivity_times_mean_free_path_along_worst_axis_1e-16_ohm_m2": 9.95}, "ground_state": {"method": "r²SCAN", "program": "dft", "energy_above_hull_meV_per_atom": 44, "magnetic_order": "none"}, "notes_on_the_results": {"notes": ["The plasma frequency is 6.60 eV in the ab plane and 5.43 along c, with a root mean square of 6.24. On their own k-mesh, these sums have 0.76 states per eV and atom at the Fermi level.", "The resistivity times λ is 6.39 × 10⁻¹⁶ Ω m² in the ab plane and 9.95 along c, with a harmonic mean of 7.26."]}, "run_times": {"this_property": ["r²SCAN single point with band energies (10 atoms, 392 k-points, bands at 70 k-points): 19 s on 4 vCPUs (AMD EPYC).", "r²SCAN single point with band energies, 4 runs (10 atoms, 392 k-points): from 9 s (bands at 161 k-points) to 19 s (bands at 320 k-points) on 16 vCPUs (AMD EPYC), summing to 58 s.", "BoltzTraP2, band interpolation and Boltzmann transport, 3 runs (10 atoms, 16 bands): from 8 s (70 irreducible k-points) to 9 s (161 irreducible k-points) on 4 vCPUs (AMD EPYC), summing to 25 s.", "Together these used 18 vCPU-minutes."]}}